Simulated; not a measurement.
{"material": "amorphous Al₂O₃", "defect": "interstitial F", "method": "These results are calculated by density functional theory, in the hybrid HSE06 unless a key names another functional. The film is modelled by 6 periodic cells, with no surface, which were chosen from 8 for a low energy and a wide gap. First the learned potential PET-MAD-S 1.6 quenched them from the melt at about 60 K/ps, with springs to keep hot anions from pairing. r²SCAN then aged each by keeping whichever of over 100 local disturbances lowered it, and r²SCAN+rVV10 relaxed it to zero stress. Plain r²SCAN then relaxed its atoms once more. Each site is a random hollow of a cell. The film only relaxes about the defect, and isn't melted or annealed with it, so an impurity that was there during growth may be bonded otherwise. The search can move the defect by a bond or more, and to another place at each charge. Our plane-wave PAW DFT code relaxed each charge at fixed volume and spin, first in r²SCAN (500 eV) from distorted starts and from the neighbouring charges' structures, and then in HSE06 (450 eV) from the best of those, at the k-point (¼, ¼, ¼), with Γ too for the band edges. Spin–orbit coupling and zero-point motion are left out. Charged cells have Kumagai and Oba's correction, and vertical levels that of Gake et al., both in our own code, with the film's dielectric constants from perturbation theory in r²SCAN, at Γ in one to three of its cells.", "known_error": "In our tests, mostly on vacancies, H and main-group guests in oxides and nitrides, a site's thermodynamic level in HSE06 moved by 0.05 eV in VASP at the same structures (root mean square), by 0.2 in a cell four times as large, and by 0.2 with 60% more starts, which moved a mean of six sites by 0.1. Most hardly moved, and a few by 1 eV or more. Those starts moved HSE06's vertical levels by 0.4 eV, and formation energies in both HSE06 and r²SCAN by 0.2, apart from two sites in Si₃N₄. Where we compared them, HSE06's gaps of such cells lay from about 1.5 eV under measured ones (SiO₂ and AlN) to about 1 over (Nb₂O₅), so whether a level near an edge is in a real film's gap isn't settled.", "check_against_measurements": "In HSE06, eleven vertical levels in amorphous oxides were 0.9 eV from measured absorption, photoemission and detrapping energies (root mean square), which misses our bar of 0.6, though an absorption also has the attraction that these leave out. The error in a change was 1.2 eV, against 2.1 for predicting none. HSE06's thermodynamic levels in two silicate glasses failed against redox potentials in melts: under 80% of pairs were in order, and changes were worse than predicting none. A melt compensates each charge and these cells don't, and the errors follow the defect's charge, by about 1 eV for each unit.", "definitions": "A level is the Fermi level at which two relaxed charges are equal in energy, whatever barrier lies between them. A vertical level keeps the atoms of its first charge, and has no attraction between electron and hole. Each method's edges are its own highest filled and lowest empty levels of the same cell with nothing added. They can be tail states, and they and the film's own traps can lie on the miscoordinated atoms that a fast quench leaves. U is the level at which a charge gains an electron less that at which it loses one. It is given only at sites where every carrier is on or beside the defect, so its mean needn't be the difference of the mean levels. A carrier counts as spread if under about half of it lies in a sphere of 15 atoms' volume. So small a cell can't hold a shallow, hydrogen-like state. A state with no unpaired electron is spin-restricted. Each method has its own state of each charge, which is the lowest that it found, except that one with a spread carrier has to be 0.7 eV lower to count, and one with a carrier trapped elsewhere 0.5 eV. Charges that weren't tried can be lower, as the film itself can trap further carriers. A bond is any contact within 0.45 Å of the covalent radii's sum that no third atom bridges at over 80°. Formation energies have the Fermi level at the method's own valence edge, and exchange atoms with F₂ molecules. They leave out what the glass itself gained, where undoing the defect shows a gain. An atom's spin or share is that in its Voronoi cell.", "charges_tried": ["0", "−1"], "site": "6 of 6", "place_angstrom": [6.38, 10.04, 7.74], "the_host_cells_atoms_by_number_of_bonds_in_r2scan": {"Al": {"4": 23, "5": 18, "6": 3}, "O": {"2": 2, "3": 60, "4": 4}}, "structure_before_relaxing_made_from_the_r2scan_host": {"lattice_angstrom": [[10.379, -0.126, -0.168], [-0.122, 10.994, 0.298], [-0.164, 0.294, 10.325]], "positions_angstrom": {"Al1": [9.37, 5.5, 9.98], "Al2": [4.65, 4.14, 8.92], "Al3": [6.24, 9.67, 0.53], "Al4": [5.31, 1.0, 8.33], "Al5": [2.15, 4.43, 6.67], "Al6": [9.16, 10.41, 7.39], "Al7": [10.15, 7.38, 1.06], "Al8": [6.72, 7.25, 6.27], "Al9": [5.57, 5.66, 3.26], "Al10": [0.75, 8.6, 6.04], "Al11": [1.83, 10.7, 7.97], "Al12": [3.55, 9.36, 9.43], "Al13": [1.16, 7.33, 8.89], "Al14": [2.05, 1.73, 5.33], "Al15": [7.47, 1.43, 6.8], "Al16": [10.28, 11.08, 3.56], "Al17": [8.65, 8.2, 3.78], "Al18": [3.04, 5.98, 4.01], "Al19": [3.95, 3.55, 1.84], "Al20": [4.0, 6.62, 7.93], "Al21": [2.92, 0.42, 2.65], "Al22": [7.67, 2.97, 0.29], "Al23": [0.22, 1.63, 0.87], "Al24": [8.01, 4.48, 5.14], "Al25": [8.55, 0.62, 9.44], "Al26": [1.61, 8.7, 3.57], "Al27": [1.1, 4.72, 2.21], "Al28": [7.91, 8.29, 9.04], "Al29": [9.87, 2.8, 3.22], "Al30": [7.86, 5.78, 2.03], "Al31": [0.35, 6.05, 4.68], "Al32": [4.38, 8.55, 2.34], "Al33": [7.7, 0.39, 2.15], "Al34": [0.78, 10.07, 10.88], "Al35": [10.03, 5.36, 7.37], "Al36": [4.69, 3.72, 5.64], "Al37": [6.99, 10.04, 4.84], "Al38": [2.98, 2.4, 10.17], "Al39": [3.97, 9.02, 6.15], "Al40": [5.11, 0.81, 4.88], "Al41": [5.52, 6.89, 0.17], "Al42": [7.06, 4.31, 7.69], "Al43": [6.58, 2.65, 3.2], "Al44": [0.52, 2.28, 8.1], "O45": [4.55, 5.19, 4.71], "O46": [7.18, 8.22, 4.81], "O47": [6.41, 8.48, 9.95], "O48": [0.77, 9.97, 4.61], "O49": [6.97, 5.53, 6.29], "O50": [1.69, 1.3, 7.05], "O51": [0.57, 3.09, 1.83], "O52": [8.92, 2.34, 10.09], "O53": [8.6, 4.95, 8.4], "O54": [5.81, 9.51, 2.21], "O55": [10.44, 4.52, 3.46], "O56": [5.61, 1.06, 6.58], "O57": [8.2, 3.13, 3.87], "O58": [7.76, 3.13, 6.46], "O59": [5.17, 9.98, 5.28], "O60": [2.89, 7.78, 8.69], "O61": [2.81, 4.63, 2.67], "O62": [3.76, 3.77, 0.11], "O63": [8.71, 7.18, 10.12], "O64": [7.9, 10.87, 6.22], "O65": [0.64, 3.85, 7.33], "O66": [8.39, 4.48, 0.94], "O67": [7.63, 10.67, 0.83], "O68": [3.2, 5.08, 7.87], "O69": [5.5, 3.97, 2.48], "O70": [1.29, 2.3, 9.73], "O71": [0.74, 8.18, -0.24], "O72": [4.92, 7.58, 6.72], "O73": [1.93, 5.6, 5.42], "O74": [5.42, 2.56, 4.56], "O75": [4.33, 7.06, 3.25], "O76": [9.32, 1.2, 2.35], "O77": [6.41, 3.8, 9.38], "O78": [3.05, 9.62, 2.83], "O79": [6.94, 1.99, 1.59], "O80": [3.31, 0.85, 4.36], "O81": [7.06, 1.18, 8.53], "O82": [4.19, 8.06, 0.6], "O83": [9.46, 1.14, 7.66], "O84": [2.98, 3.16, 5.77], "O85": [8.5, 10.0, 3.59], "O86": [2.47, 8.45, 5.41], "O87": [6.21, 6.28, 1.62], "O88": [0.34, 5.85, 1.19], "O89": [2.14, 10.47, 9.74], "O90": [10.05, 7.63, 4.68], "O91": [1.61, 6.89, 3.4], "O92": [10.93, 8.78, 1.91], "O93": [3.58, 1.74, 1.61], "O94": [5.32, 3.91, 7.24], "O95": [10.02, 11.2, 10.48], "O96": [4.12, 2.17, 8.88], "O97": [3.39, 10.0, 7.56], "O98": [0.5, 5.73, 9.14], "O99": [4.87, 10.58, 9.69], "O100": [1.16, 11.48, 2.37], "O101": [6.63, 0.63, 3.67], "O102": [5.1, 6.08, 9.18], "O103": [7.79, 7.94, 7.4], "O104": [0.53, 7.24, 7.24], "O105": [0.4, 9.88, 7.29], "O106": [7.31, 5.49, 3.72], "O107": [0.53, 1.77, 4.43], "O108": [8.49, 9.93, 8.92], "O109": [8.81, 7.24, 2.33], "O110": [9.52, 5.26, 5.68], "F111": [6.38, 10.04, 7.74]}}, "gap_in_hse06_ev": 5.28, "gap_in_r2scan_ev": 4.16, "levels": [{"charges": "0/−1", "above_valence_edge_in_hse06_ev": 0.81, "below_conduction_edge_in_hse06_ev": 4.46, "above_valence_edge_in_r2scan_ev": 0.19, "notes_on_hse06": ["Here a carrier lies mainly on the film's atoms beyond the defect's first neighbours at charge 0, in a trap that the film has anyway or that the defect made."]}], "states_in_hse06": [{"charge": "0", "unpaired_electrons": 1, "carriers": "some trapped elsewhere in the film", "lowest_of_the_charges_tried_at_fermi_levels": "below 0.81 eV", "formation_energy_in_hse06_ev": -0.75, "formation_energy_in_r2scan_ev": -1.22, "bonds_of_the_added_F": "Al at 1.79, Al at 2.00 Å", "atoms_with_most_spin": [{"atom": "O49", "spin": 0.56, "from_the_added_atom_angstrom": 4.2, "bonds": "Al at 1.84, Al at 1.92, Al at 1.98 Å"}, {"atom": "O94", "spin": 0.35, "from_the_added_atom_angstrom": 4.6, "bonds": "Al at 1.76, Al at 1.84, Al at 1.97 Å"}], "unpaired_electrons_tried_in_either_method": [1], "starts": {"HSE06": 2, "r²SCAN": 22}, "largest_force_ev_per_angstrom": 0.024, "relaxed_positions_of_atoms_that_moved_over_0.15_angstrom": {"Al20": [4.05, 6.79, 8.01], "Al42": [7.17, 4.2, 7.77], "O47": [6.64, 8.54, 10.31], "O54": [5.75, 9.63, 2.28], "O72": [4.78, 7.44, 6.47], "O94": [5.44, 4.07, 7.16], "O96": [4.16, 2.29, 8.81], "O103": [7.56, 7.79, 7.54], "F111": [5.0, 8.44, 8.59]}}, {"charge": "−1", "unpaired_electrons": 0, "lowest_of_the_charges_tried_at_fermi_levels": "above 0.81 eV", "formation_energy_in_hse06_ev": 0.06, "formation_energy_in_r2scan_ev": -1.03, "correction_included_in_hse06_ev": 0.16, "bonds_of_the_added_F": "Al at 1.79, Al at 2.00, Al at 2.20 Å", "other_minima": [{"uncorrected_energy_over_this_in_hse06_ev": 0.09, "unpaired_electrons": 0}], "unpaired_electrons_tried_in_either_method": [0], "starts": {"HSE06": 2, "r²SCAN": 12}, "largest_force_ev_per_angstrom": 0.017, "relaxed_positions_of_atoms_that_moved_over_0.15_angstrom": {"Al20": [4.05, 6.76, 7.99], "O47": [6.63, 8.52, 10.32], "O72": [4.8, 7.43, 6.47], "O103": [7.55, 7.89, 7.51], "F111": [4.99, 8.41, 8.62]}}]}